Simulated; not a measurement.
{"formula": "Ba2AlSb2", "space_group": "Ibam", "property": "electric field gradients and quadrupole couplings", "method": {"name": "r²SCAN+rVV10", "program": "dft", "known_error": "In our tests on 74 crystals, 83 quadrupole couplings of various elements lay typically 10% from the measured ones, and within 25% four times in five, though small ones can be far off."}, "notes": ["The gradients are for atoms at rest. Vzz is the tensor's principal value of largest size. A coupling is the size of eQVzz/h, for the isotope's tabulated quadrupole moment Q (Stone, IAEA, INDC(NDS)-0833, 2021).", "Spin–orbit coupling is left out, which can move the gradients at and beside Sb. In our tests it moved some heavy elements' by next to nothing, and Bi's in Bi₂Se₃ by over half."], "caution": "Some of these results are doubtful; see the notes after them.", "values": {"sites": {"Ba": {"Vzz_1e21_V_per_m2": -2.32, "asymmetry": 0.94, "isotope": "137Ba", "quadrupole_coupling_size_MHz": 13.3, "highest_NQR_line_MHz": 7.54}, "Al": {"Vzz_1e21_V_per_m2": 0.07, "asymmetry": 0.99, "isotope": "27Al", "quadrupole_coupling_size_MHz": 0.258, "highest_NQR_line_MHz": 0.068}, "Sb": {"Vzz_1e21_V_per_m2": -15.5, "asymmetry": 0.29, "Vzz_axis": "at 89° to its shortest bond (to Al)", "isotope": "121Sb", "quadrupole_coupling_size_MHz": 203, "highest_NQR_line_MHz": 60.0}}}, "structure": {"cell": {"a": 7.219, "b": 14.234, "c": 7.035}, "sites": [["Ba", "8j", 0.1942, 0.36, 0], ["Al", "4a", 0, 0, 0.25], ["Sb", "8j", 0.2046, 0.1123, 0]], "relaxed_in": "r²SCAN+rVV10", "starting_structure": "a calculated one from the Alexandria database"}, "ground_state": {"method": "r²SCAN+rVV10", "program": "dft", "energy_above_hull_meV_per_atom": 111, "magnetic_order": "none"}, "notes_on_the_results": {"notes": ["By Löwdin's projections, Sb's p orbital along the axis of Vzz holds 1.41 electrons, and the two across it 1.19 each on average. These counts move charge from anions to cations, so they compare only between sites with like neighbours, and to about 0.03 electron. In our tests such counts followed large changes of a gradient, but not always those of about 10%.", "At Ba and Al, a coarser mesh of k-points may change the gradient by up to a quarter, or by 0.04 × 10²¹ V/m² where it is small.", "Where the asymmetry is near 1, Vzz's sign and axis say little."]}, "run_times": {"this_property": ["r²SCAN+rVV10 single point with electric field gradients, 2 runs (10 atoms): 24 s (1,024 k-points) and 27 s (600 k-points) on 16 vCPUs.", "r²SCAN+rVV10 single point (10 atoms, 245 k-points): 16 s on 16 vCPUs (AMD EPYC).", "Together these used 18 vCPU-minutes."]}}